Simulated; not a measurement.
{"formula": "CeNiSnH", "space_group": "Pnma", "property": "barrier to an atom's migration", "of": {"atom": "H", "mechanism": "vacancy", "path": "the easiest that leads in all three directions"}, "method": {"name": "r²SCAN in a supercell, on paths from nudged elastic bands in the learned potential PET-OMat", "program": "The DFT code, with UPET 0.3.1 and ASE 3.30 for the paths", "known_error": ""}, "notes": ["The barrier is the least energy, above the lowest form of one isolated vacancy, at which the hops that were found join into one network in three directions. The energy to make the vacancy, its binding to other defects, and zero-point motion are left out.", "The supercell has 64 atoms and repeats every 11.1 Å, with the crystal's lattice held. The vacancy is neutral, since the crystal is a metal.", "The potential's own figures and the size corrections come from structures that the learned potential PET-OMat relaxed and DFT didn't. The potential was trained on PBE.", "Each energy has its own size correction, for the strain between the defect and its periodic copies, which the potential finds in a cell of 320 atoms.", "The search follows a limited number of forms and hops, and can miss a lower path.", "Fixed settings of the search for hops, unless a run says otherwise: BFGS relaxes the defect's forms to 0.015 eV/Å or for 150 steps, whichever comes first. Each hop is first relaxed halfway along, in up to 5 of the roomiest ways past the atoms in between. Only hops that may bear on a barrier, and a few more, get a band, by one of those ways. Another way gets one only if its middle lies below that band's top, so a lower way can be missed. A band starts with 5 to 9 images between its ends, and has springs of 1 eV/Å² and the improved tangent. FIRE moves it to 0.3 eV/Å or for 25 steps, and then, with its top image climbing and looser limits for the others, to 0.04 eV/Å or for 80 steps. A band that passes a resting place is split there. A top image that hasn't settled is then moved on its own, by BFGS. A hop is given up if its ends relax to other places, if over 0.12 eV/Å is left on its top image, or if an atom jumps over 2.2 Å between images. In a larger cell BFGS relaxes each form and saddle to 0.01 eV/Å or for 110 steps, with a saddle kept from moving along its unstable mode, or along its band if none is found. It counts as lost there if its fastest atom's distance to one of its 4 nearest neighbours changes by over 0.3 Å. Any band still running 120 minutes into the search is stopped, and so is any relaxation at 180 minutes.", "Fixed settings of the denser bands in PET-OMat: up to 12 hops that still have no saddle, and may decide the easiest path or the barrier that was asked for, get such bands from two starts, and keep the lower. Those have 7 to 35 images between their ends, whatever number the run has set, and springs of 5 eV/Å². FIRE moves them whole for up to 250 steps, and only then do their top images climb, by BFGS. They are given up 220 minutes into the search, and in this potential the search's other two limits on time are 180 minutes longer than usual.", "Fixed settings of DFT's correction of a hop: it takes up to 10 quasi-Newton steps, which start from the potential's force constants and move no atom over 0.2 Å. They end once the next is predicted to change the energy by under 0.02 eV, or 0.06 after the last that is allowed, and that change is added. A saddle whose first forces reach 0.15 eV/Å (rms) is also tested by a step off it, if any step is left.", "The values leave out spin–orbit coupling.", "The remaining notes are on the crystal's structure and ground state.", "A measured crystal that otherwise matches it is reported with a distortion to a lower symmetry, which the calculated one lacks.", "r²SCAN leaves the 4f electron of trivalent Ce at the Fermi level, which can make an insulator a metal. A partly filled 4f shell has several states in r²SCAN, and a calculation can end in one that is up to 0.1 eV per atom above the lowest.", "r²SCAN can give a metal moments that are too large, or that the real one lacks, and can choose the wrong order."], "caution": "Some of these results are doubtful; see the notes after them.", "values": {"barrier_in_all_three_directions_eV": 1.19, "hops_calculated_in_DFT": [{"between": "two H sites", "length_Å": 4.62, "direction": "in the ac plane", "saddle_above_the_lowest_form_eV": 0.84}, {"between": "two H sites", "length_Å": 2.74, "saddle_above_the_lowest_form_eV": 1.19}, {"between": "two H sites", "length_Å": 5.47, "saddle_above_the_lowest_form_eV": 1.41}], "neighbours_of_the_moving_atom": {"at_the_limiting_saddle": "2 Ce at 2.06 Å and 2 Ni at 2.48 Å", "nearest_other_atom_there": "Sn at 2.71 Å", "nearest_Ce_there_had_they_not_moved": "1.96 Å", "nearest_Ce_when_it_is_on_its_lattice_site": "3 at 2.32 to 2.46 Å"}, "size_correction_in_the_barrier_eV": 0.0, "by_the_learned_potential_alone": {"barrier_in_all_three_directions_eV": 0.88, "energies_along_the_limiting_hop_without_size_correction_eV": [0.0, 0.18, 0.64, 0.88, 0.62, 0.18, 0.0], "limiting_hop_bows_by_Å": 0.1}}, "structure": {"cell": {"a": 7.226, "b": 4.414, "c": 8.444}, "sites": [["Ce", "4c", 0.0111, 0.25, 0.192], ["Ni", "4c", 0.281, 0.25, 0.9013], ["Sn", "4c", 0.16, 0.25, 0.5687], ["H", "4c", 0.0639, 0.25, 0.9207]], "relaxed_in": "r²SCAN", "starting_structure": "a measured one, of the deuterated compound, from the Crystallography Open Database"}, "ground_state": {"method": "r²SCAN", "program": "dft", "energy_above_hull_meV_per_atom": 2, "magnetic_order": "antiferromagnetic"}, "notes_on_the_results": {"notes": ["The supercell's net moment is 0.5 μB with the vacancy at rest, and 0.0 at the saddle. Each was started from one pattern of spins, and other states of the spins or orbitals, which weren't searched, could shift the barrier.", "On the potential's vacancy and saddle, r²SCAN found forces of 0.06 eV/Å (rms). Relaxing them in r²SCAN moved atoms by up to 0.05 Å. That took 1 step for the vacancy and 1 step for the saddle.", "Of 4 candidate hops, the potential has a finished band for each. With no correction for the cell's size, it has the limiting hop's top at 0.88 eV. The lowest hop that this calculation left to the potential is one of 4.41 Å along b, with its top at 1.30 eV.", "The easiest path, which crosses the crystal along a, takes 0.84 eV, by a calculation that rests partly on structures which only the potential relaxed.", "To the potential this lattice is stretched, with a mean tension of 2.7 GPa, which can shift its own values. The cells of the vacancy and the saddle may have ended in different states of their partly filled f shells, which would shift the barrier. PET-OMat takes no spins as input, and learned mostly from parallel ones.", "In the supercell the potential has 0.84 eV for the saddle that limits its own easiest path, and on the same structures, with no atom moved, a second potential, MACE-MPA-0, has 0.83 eV.", "The remaining notes are on the crystal's structure and ground state.", "The crystal's relaxation began in space group Pna2_1 with 16 atoms in the primitive cell, and ended within 0.03 Å of the higher symmetry of space group Pnma."]}, "run_times": {"this_property": ["The learned potential PET-OMat, relaxations and nudged elastic bands for a vacancy's hops, then single points of the smaller cell in MACE-MPA-0 (63 atoms, at least 4 paths, minima and saddles relaxed again with 319 atoms): 2.5 min on 16 vCPUs (Intel Xeon).", "The learned potential PET-OMat, finite-difference Hessian to precondition DFT's steps, 4 runs (63 atoms): 24 to 33 s each on 4 vCPUs (Intel Xeon), summing to 1.9 min.", "r²SCAN single point, 8 runs (63 atoms, 4×4×4 k-mesh, spin-polarised): 5.7 to 16 min each on 16 vCPUs, summing to 67 min.", "Together these used 19 vCPU-hours."]}}